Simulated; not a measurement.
{"reaction": "SiF3(OiPr) → SiF2(OiPr) + F", "what": "Loss of F from trifluoro(isopropoxy)silane as a radical, in the gas", "ligands": {"OiPr": "isopropoxo"}, "about": "Each species is calculated as one uncharged molecule in vacuum, in its lowest form found, whatever its form in a real solid, liquid or vapour. Molecules are chosen to fill series, and some have never been made.", "series": ["Loss of X from Si(OiPr)X3 as a radical, in the gas", "Loss of F from SiF3Z as a radical, in the gas"], "method": {"program": "The DFT code, in Gaussian basis sets, with all electrons and scalar relativity (X2C).", "structures": "Shapes, conformers and spins were searched with the learned potential OrbMol-v2. The lowest few of each spin were then relaxed in PBE0-D3(BJ), which also gave the harmonic vibrations. That used x2c-TZVPPall on C and H, and the energies' basis on other atoms.", "energies": "Single points on those structures, each with a search for lower electronic states, in x2c-TZVPPall (quadruple zeta from K on) with added diffuse functions, and with no counterpoise correction. Open shells are unrestricted, and so is a singlet where that lowers it. Each species has the spin that is lowest in ωB97M-V, which is the main method. ωB97M(2) is a double hybrid.", "CCSD(T)": "On restricted Hartree–Fock orbitals, in x2c-TZVPPall, plus MP2's change on going to x2c-QZVPPall with added diffuse functions. Hf to Hg instead have cc-pwCVTZ-PP and cc-pwCVQZ-PP, with core potentials. The valence is correlated, with any shells just under it, and the rest is frozen. It isn't extrapolated to a complete basis.", "thermal_terms": "An ideal gas at 1 bar, of rigid rotors with PBE0-D3(BJ)'s unscaled harmonic vibrations. The entropy of modes under about 100 cm⁻¹ is damped by Grimme's formula. Only one conformer counts, so entropies and free energies of floppy molecules are rough. All the methods share these terms, and the spin–orbit shift.", "charges_and_bond_orders": "Intrinsic charges and spin populations come from the DFT code's own form of intrinsic atomic orbitals, and bond orders are Wiberg–Mayer indices in similar orbitals.", "spin_orbit_coupling": "Only degenerate radicals' first-order lowering is counted, from their PBE0 orbitals, or for a free atom from the DFT code's built-in PBE atom."}, "check_against_measurements": "On 36 measured main-group bond enthalpies (nearly all to H, halogens or alkyls, and none of them to Ga or In), ωB97M-V is off by a mean of 10 kJ/mol (3.1%), and passes the marks that were set beforehand. Its changes between like molecules are 18% off, and 40 of the 40 clear ones have the right sign. The other methods' mean errors are PBE0-D3(BJ) 4.7% on 39, r²SCAN-D4 5.4% on 39, ωB97M(2) 3.3%, CCSD(T) 3.3% on 38. Cases that the two ωB97M functionals were probably fitted to don't count for those.", "check_of_the_search": "Of 139 random reactions that were searched again, with 2.5 times the effort and other random starts, 0 of 263 species and 2 of 32 saddles came out over 4 kJ/mol lower. The largest fall in a barrier was 41 kJ/mol (13%). The reaction enthalpies moved by a mean of 0.1 kJ/mol (0.04%). That leaves out 1 whose repeat hadn't ended.", "products_less_reactants": {"enthalpy_at_298_K_kJ_per_mol": {"ωB97M-V": 685.0, "PBE0-D3(BJ)": 656.3, "r²SCAN-D4": 665.9, "ωB97M(2)": 678.7, "CCSD(T)": 688.3}, "agreement": "The 5 values agree on its sign. They span 32 kJ/mol, or 5% of ωB97M-V's.", "its_parts_kJ_per_mol": {"ωB97M-V electronic energy": 693.2, "spin–orbit shift": -1.7, "PBE0-D3(BJ) zero-point energy": -10.9, "heating to 298 K": 4.4}, "PBE0-D3(BJ)_entropy_at_298_K_J_per_mol_K": 149, "ωB97M-V_Gibbs_energy_at_1_bar_kJ_per_mol": {"298 K": 641, "500 K": 610, "700 K": 580}, "D3(BJ)_dispersion's_part_of_PBE0's_value_kJ_per_mol": 1.5}, "the_broken_bond_in_PBE0-D3(BJ)": {"ligand": "F", "distances_Å": {"Si–F": 1.575}, "bond_order": 0.68, "relaxed_force_constant_N_per_m": 580, "ligand's_intrinsic_charge_e": -0.55, "ligand's_Bader_charge_e": -0.85, "electronic_energy_to_part_the_unrelaxed_fragments_kJ_per_mol": 668, "their_relaxation_afterwards_kJ_per_mol": {"the rest": -4, "the ligand": 0}}, "ceilings_on_the_rate": {"method": "A rough ceiling, as no path was searched: the equilibrium constant, times the rate at which the two products would rejoin if every collision of hard spheres 5 Å across did so, and at most kT/h. A barrier to rejoining, a change of spin or the need to line up makes the real rate lower, perhaps by powers of ten. It's the forward rate alone, in the high-pressure limit, so a small molecule at a reactor's pressure can be far slower, and a surface far faster. The rates aren't checked against measurements, and an error of 10 kJ/mol changes one 8-fold at 300 °C. The methods share their entropies, whose error can be tenfold too, and isn't in the spread.", "200 °C": {"log10_of_the_rate_per_s": {"ωB97M-V": -57.8, "PBE0-D3(BJ)": -54.7, "r²SCAN-D4": -55.7, "ωB97M(2)": -57.1, "CCSD(T)": -58.2}, "spread_across_methods_in_powers_of_ten": 3.5, "in_ωB97M-V": {"set_by": "the products' parting", "ΔH_kJ_per_mol": 686, "log10_of_the_prefactor_of_exp(−ΔH/RT)_per_s": 17.9}}, "300 °C": {"log10_of_the_rate_per_s": {"ωB97M-V": -44.7, "PBE0-D3(BJ)": -42.1, "r²SCAN-D4": -42.9, "ωB97M(2)": -44.1, "CCSD(T)": -45.0}, "spread_across_methods_in_powers_of_ten": 2.9, "in_ωB97M-V": {"set_by": "the products' parting", "ΔH_kJ_per_mol": 686, "log10_of_the_prefactor_of_exp(−ΔH/RT)_per_s": 17.9}}, "400 °C": {"log10_of_the_rate_per_s": {"ωB97M-V": -35.4, "PBE0-D3(BJ)": -33.2, "r²SCAN-D4": -33.9, "ωB97M(2)": -34.9, "CCSD(T)": -35.7}, "spread_across_methods_in_powers_of_ten": 2.5, "in_ωB97M-V": {"set_by": "the products' parting", "ΔH_kJ_per_mol": 686, "log10_of_the_prefactor_of_exp(−ΔH/RT)_per_s": 17.9}}}, "species": [{"species": "SiF3(OiPr)", "name": "trifluoro(isopropoxy)silane", "formula": "C3H7F3OSi", "spin": "singlet", "starts_relaxed": {"by the learned potential": 24, "by DFT, until clearly higher": 2}, "in_PBE0-D3(BJ)": {"bonds_to_the_centre": [{"ligand": "F", "count": 3, "distances_Å": {"Si–F": 1.567}, "bond_order": 0.69, "relaxed_force_constant_N_per_m": 609, "ligand's_intrinsic_charge_e": -0.55}, {"ligand": "OiPr", "count": 1, "distances_Å": {"Si–O": 1.593}, "bond_order": 0.85, "relaxed_force_constant_N_per_m": 575, "ligand's_intrinsic_charge_e": -0.41}], "angles_degrees": {"F–Si–F": [106, 108, 109], "F–Si–O": [109, 112, 113]}, "centre's_charge_e": {"intrinsic": 2.07, "Bader": 3.33}, "dipole_moment_D": 2.83, "highest_filled_level_eV": -9.16, "orbital_gap_eV": 8.82, "zero_point_energy_kJ_per_mol": 285.6, "entropy_at_298_K_J_per_mol_K": 407, "strongest_harmonic_infrared_bands_[cm⁻¹,km/mol]": [[974, 192], [1002, 190], [1120, 167], [1158, 327], [3141, 65]], "atoms_Å": "Si 0.000 0.000 0.000; F -0.239 -0.884 -1.272; F -0.168 -0.919 1.268; F 1.497 0.489 0.003; C -1.894 2.044 2.061; C -1.051 2.360 0.846; C -1.584 3.525 0.047; O -1.025 1.219 -0.028; H -1.493 1.193 2.612; H -2.916 1.810 1.758; H -1.921 2.904 2.733; H -0.024 2.579 1.159; H -2.599 3.313 -0.294; H -1.606 4.426 0.662; H -0.958 3.715 -0.825"}}, {"species": "SiF2(OiPr)", "name": "difluoro(isopropoxo)silicon", "formula": "C3H7F2OSi", "spin": "doublet", "⟨S²⟩_in_ωB97M-V": 0.751, "starts_relaxed": {"by the learned potential": 32, "by DFT, until clearly higher": 3}, "in_PBE0-D3(BJ)": {"bonds_to_the_centre": [{"ligand": "F", "count": 1, "distances_Å": {"Si–F": 1.596}, "bond_order": 0.69, "relaxed_force_constant_N_per_m": 505, "ligand's_intrinsic_charge_e": -0.56}, {"ligand": "F", "count": 1, "distances_Å": {"Si–F": 1.586}, "bond_order": 0.71, "relaxed_force_constant_N_per_m": 538, "ligand's_intrinsic_charge_e": -0.55}, {"ligand": "OiPr", "count": 1, "distances_Å": {"Si–O": 1.616}, "bond_order": 0.89, "relaxed_force_constant_N_per_m": 503, "ligand's_intrinsic_charge_e": -0.41}], "angles_degrees": {"F–Si–F": [107], "F–Si–O": [107, 111]}, "centre's_charge_e": {"intrinsic": 1.51, "Bader": 2.51}, "centre's_intrinsic_spin_population": 0.79, "dipole_moment_D": 2.77, "highest_filled_level_eV": -6.87, "orbital_gap_eV": 4.2, "zero_point_energy_kJ_per_mol": 274.7, "entropy_at_298_K_J_per_mol_K": 397, "strongest_harmonic_infrared_bands_[cm⁻¹,km/mol]": [[848, 74], [918, 71], [930, 126], [1080, 278], [1145, 139]], "atoms_Å": "Si 0.000 0.000 0.000; F 0.518 0.313 -1.477; F -0.775 1.287 0.508; C -1.362 -3.532 0.445; C -0.850 -2.521 -0.554; C -1.546 -2.606 -1.893; O -1.069 -1.212 -0.005; H -2.429 -3.379 0.618; H -1.212 -4.545 0.070; H -0.841 -3.434 1.397; H 0.227 -2.672 -0.698; H -2.618 -2.437 -1.770; H -1.154 -1.859 -2.583; H -1.399 -3.594 -2.333"}}, {"species": "F", "name": "fluorine atom", "formula": "F", "smiles": "[F]", "spin": "doublet", "⟨S²⟩_in_ωB97M-V": 0.752}], "run_times": ["search over shapes, conformers and spins, with the learned potential OrbMol-v2, 2 runs (14 to 15 atoms): 45 to 51 s each on 4 vCPUs (AMD EPYC).", "PBE0-D3(BJ) relaxations and vibrations, in the DFT code (15 atoms): 103 s on 8 vCPUs (AMD EPYC).", "single points in four functionals, with PBE0's charges and bond orders, in the DFT code (15 atoms): 76 s on 8 vCPUs (AMD EPYC).", "PBE0-D3(BJ) relaxations and vibrations, in the DFT code, 2 runs (1 to 14 atoms): 4 to 220 s each on 4 vCPUs (AMD EPYC).", "single points in four functionals, with PBE0's charges and bond orders, in the DFT code, 2 runs (1 to 14 atoms): 3 to 84 s each on 4 vCPUs (AMD EPYC).", "CCSD(T) in a triple-zeta basis, and MP2 in a quadruple-zeta one, in the DFT code, 2 runs (14 to 15 atoms): 211 to 628 s each on 16 vCPUs (AMD EPYC).", "CCSD(T) in a triple-zeta basis, and MP2 in a quadruple-zeta one, in the DFT code (1 atoms): 4 s on 4 vCPUs (AMD EPYC).", "PBE0-D3(BJ) single points of the two unrelaxed fragments, in the DFT code (14 atoms): 8 s on 4 vCPUs (AMD EPYC)."]}